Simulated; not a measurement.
{"formula": "Sc12Pt6Bi", "space_group": "Im-3", "property": "relaxed structure and formation energy", "method": {"name": "r²SCAN", "program": "our DFT code", "known_error": "On alloys and other crystals with few anions or none in our tests, it missed measured formation enthalpies by 0.05 eV per atom and volumes by 1.5% on average. Its competing phases and elements may have used any of our builds. Put on one zero, their energies agreed within 0.13 meV per atom in nine of ten, but about one magnetic run in fifty ended in another state."}, "notes": ["A learned potential took the relaxation's first steps, and DFT finished it. No distortion of lower symmetry was looked for, except any that an order of spins or orbitals brings, so the crystal may be unstable against one.", "The values with spin–orbit coupling rest on a further run, with no atom moved. All the others leave it out. In our tests on six compounds, our DFT code and VASP differed by 0.01 eV per atom on average in the coupling's effect on the formation energy.", "The hull is built from a list of measured and predicted phases of these elements, in the same method. Most of those were relaxed by a learned potential and then loosely by DFT, which in a few left the potential's cell as it was.", "In our tests the cohesive energies of 22 transition metals missed by 0.4 eV per atom on average, and a compound carries its elements' errors in proportion.", "Without spin–orbit coupling, which lowers free atoms of Tl, Pb, Bi and Po, the cohesive energy is too high.", "The states at the Fermi level are averaged over about 0.1 eV.", "The formation energy is relative to hcp Sc (ferromagnetic in r²SCAN, unlike the real metal; the moments lower that metal by about 40 meV per Sc atom), fcc Pt and rhombohedral Bi.", "Our list of phases has no other structure of this formula, so none was compared."], "values": {"formation_energy_eV_per_atom": -0.914, "energy_above_hull_meV_per_atom": 142, "cohesive_energy_eV_per_atom": 5.37, "band_gap_eV": 0.0, "states_at_fermi_level_per_eV_per_atom": 0.55, "unenhanced_sommerfeld_coefficient_mJ_per_K2_per_mol_of_atoms": 1.3, "density_g_per_cm3": 7.8, "volume_Å3_per_atom": 21.49, "magnetic_order": "none", "formation_energy_with_spin_orbit_eV_per_atom": -0.897, "band_gap_with_spin_orbit_eV": 0.0, "states_at_fermi_level_with_spin_orbit_per_eV_per_atom": 0.53, "dimensions_of_bonding": 3, "is_polar": false, "nearest_neighbours_Å": {"Sc–Pt": 2.5, "Sc–Bi": 3.26}, "neighbours": {"Sc": "4 Pt (1 at 2.50, 2 at 2.90 and 1 at 3.28 Å), 1 Bi at 3.26 Å and 9 Sc (4 at 3.42, 1 at 3.43 and 4 at 3.52 Å)", "Pt": "8 Sc (2 at 2.50, 4 at 2.90 and 2 at 3.28 Å) and 1 Pt at 2.69 Å", "Bi": "12 Sc at 3.26 Å [icosahedron]"}, "lowest_mixture_of_other_formulas": [{"formula": "Sc2Pt", "space_group": "Pnma", "share_of_atoms": 0.632, "formation_energy_eV_per_atom": -1.047, "structure_is_from": "the Materials Project"}, {"formula": "Sc3Pt2", "space_group": "P-3m1", "share_of_atoms": 0.263, "formation_energy_eV_per_atom": -1.157, "structure_is_from": "OQMD"}, {"formula": "ScBi", "space_group": "P6_3/mmc", "share_of_atoms": 0.105, "formation_energy_eV_per_atom": -0.85, "structure_is_from": "our own calculations"}], "energy_above_that_mixture_meV_per_atom": 142}, "structure": {"cell": {"a": 9.347}, "sites": [["Sc", "24g", 0, 0.1836, 0.2961], ["Pt", "12e", 0.144, 0, 0.5], ["Bi", "2a", 0, 0, 0]], "relaxed_in": "r²SCAN", "before_relaxation": {"source": "a guess, made by putting other elements into a known structure and scaling its cell", "space_group": "Im-3", "cell": {"a": 9.342}, "sites": [["Sc", "24g", 0, 0.1901, 0.3014], ["Pt", "12e", 0.1308, 0, 0.5], ["Bi", "2a", 0, 0, 0]]}}, "notes_on_the_results": {"notes": ["No lower state came from starting with parallel spins."]}, "run_times": {"relaxation_and_ground_state": ["The learned potential PET-MAD, first guess at the structure, which DFT may not use (19 atoms): 10 s on 4 vCPUs (AMD EPYC).", "Our DFT code, r²SCAN single point, 3 runs (19 atoms): from 19 s (3×3×3 k-mesh, spin-polarised) to 40 s (6×6×6 k-mesh) on 4 vCPUs (Intel Xeon), summing to 80 s.", "Our DFT code, r²SCAN single point, 2 runs (19 atoms, 5×5×5 k-mesh, spin-polarised, light settings): 15 s each on 16 vCPUs (Intel Xeon).", "Our DFT code, r²SCAN relaxation (19 atoms, 5×5×5 k-mesh, 4 steps): 12 s on 16 vCPUs (Intel Xeon).", "Our DFT code, r²SCAN single point with band energies (19 atoms, 5×5×5 k-mesh, bands at 35 k-points): 15 s on 16 vCPUs (Intel Xeon).", "Our DFT code, r²SCAN single point with density of states (19 atoms, 4×4×4 k-mesh, 8×8×8 k-mesh for the density of states): 15 s on 16 vCPUs (Intel Xeon).", "Our DFT code, r²SCAN+SOC single point with density of states (19 atoms, 4×4×4 k-mesh, 8×8×8 k-mesh for the density of states): 53 s on 16 vCPUs (Intel Xeon).", "Together these used 39 vCPU-minutes."]}}